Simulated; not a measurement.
{"property": "capture of carriers at a defect's level", "host": "crystalline InGaZnO₄, with Ga and Zn ordered in rows", "formula": "InGaZnO4", "space_group": "P2/m", "defect": "Zn on a site of Ga next to a vacancy of Ga", "symbol": "Zn_Ga–v_Ga", "level": "(+1/0)", "method": "Every value is calculated by DFT, and not measured, in our plane-wave PAW DFT code. Each is under its method's name: the screened hybrid HSE06; DD-r²SCAN, which is r²SCAN with a share of 1/ε∞ = 0.247 of unscreened exact exchange; the middle-range hybrid HISS; or plain r²SCAN, whose gap is too narrow. The cell has 168 sites, on r²SCAN's lattice, with one mean-value k-point and smooth cutoffs centred on 510 eV (HSE06 and HISS) and 540 eV (DD-r²SCAN and r²SCAN). Each charge's start came from a search of many sites, shapes and spins in r²SCAN and HSE06, on an earlier build. HSE06 relaxed those starts. To find two states that a downhill path joins, one charge's structure is then given the other charge and relaxed. Each method relaxed both states at those spins, and followed each along the line through the minima, with closed shells kept unpolarised. Lower electronic states were searched for at both minima's structures, and not at the other points. The points take a looser SCF tolerance than the default, which moved a test's energy by under 0.2 meV. Where the carrier leaves its orbital on the defect, the difference of the two curves is extended as a straight line. Levels have Kumagai and Oba's correction (Phys. Rev. B 89, 195205), and count from that method's own band edges. The ions beyond the cell are added, as a second vibration that a point charge displaces, to the relaxation energies, Huang–Rhys factors, light, barriers and cross-sections. Cross-sections follow Alkauskas, Yan and Van de Walle (Phys. Rev. B 90, 075202), on each method's anharmonic curves. All take HSE06's electron–phonon coupling with the bands within 26 meV of the edge, uncorrected for the cell's charge, and a point charge's Sommerfeld factor at HSE06's harmonic mean mass. That analysis is by our own code. There is no spin–orbit coupling, dispersion term, vibrational entropy or narrowing of the gap by vibrations.", "lab_check": {"result": "This kind missed most of the marks that were set before it was compared with measurements. Only its levels passed. The figures are HSE06's, mostly for Si, Ge and GaN, and no gate oxide or silicon nitride was checked.", "levels": "Passed in HSE06 and DD-r²SCAN, and missed in the other two. 55 of 57 were found, and missed by 0.13 eV on average (10% of the gap), and by up to 0.67. DD-r²SCAN's missed by 0.13, HISS's by 0.18 and r²SCAN's by 0.28. Differences within a host missed by 0.14 eV, which is 90% of their mean size, though those over 0.2 eV had the right sign in 93% of pairs. The only three in oxides (Ga₂O₃ and ZnO) were all about 0.4 eV too shallow (34 to 71% of their depth). HSE06's gaps of GaN and AlN are 8% too narrow, and the other hybrids' 5 to 16% too wide. Oxides' gaps may be further off.", "relaxation_energies": "Missed. 20 were too large by 0.17 eV on average (53% of the measured mean), as an offset and not a factor, and the other hybrids' were larger still. In GaN about 0.07 eV of that comes from how the measured ones are defined. Changes within a host were good to 28%, and those over 0.1 eV had the right sign in 96% of pairs. Ten phonon energies were 37% too low, largely as they leave out the ions beyond the cell.", "light": "Missed. All 16 energies were too low, by 0.45 eV on average (17%; DD-r²SCAN's missed by 12% and HISS's by 11%) and by up to 1.3 in ZnO, though changes over 0.2 eV within a host all had the right sign. Ten widths in GaN were within 11% on average, but their order was unreliable.", "cross_sections": "Missed badly. 30 of 44 got a value. The 16 that release under three times their relaxation energy were off by a median factor of 10, and by up to 10⁵. The other 14 were off by a median factor of about 6,000, and by up to 10¹⁰ or more, nearly all too low, as were all 7 at attractive centres.", "barriers": "Missed. The cross-sections' own had a value for only 11, which missed by 0.02 eV on average, or as much as their size. Of the 16 classical barriers on the curves, 8 were under 0.1 eV, and the rest were 0.12 to 2.3 eV. So a high barrier or a small cross-section here doesn't show that the real capture is slow."}, "known_error": "A random sample, of 69 levels of 25 defects, was repeated in HSE06 in a cell about twice as large, at one k-point. In gaps over 2 eV the levels moved by 0.3% of the gap on average, the relaxation energies by 1.5% of their mean and the barriers by 5% of theirs. In narrower gaps those were 1.3%, 7% and 27%, the last mostly in a few cases. Cross-sections typically moved under twofold, but at worst by over 10⁵ (in Ge). By the later, fuller set of those repeats, about one in nine distances between the minima, and one in seven Huang–Rhys factors, moved by 10% or more. Searching 26 crossings in all coordinates changed their barriers by about 20% of their mean, and lowered 5 by over 0.1 eV. In a small cell, VASP's HSE06 repeated 172 sums of the two relaxation energies to 0.3% of their mean in the wider gaps, and to 0.5% in the narrower. In one more it ended in another electronic state, and was 55% higher. A barrier that rests on an extended curve is rough. Searching 61 defects again, with three times the random moves, found a lower state at 7 of their 183 stable charges (4%).", "definitions": "Q is the mass-weighted distance along the straight line from the higher charge's minimum (x = 0) to the lower's (x = 1). A charge's relaxation energy is its energy at the other's structure above its own minimum. Its phonon energy is from the cell's curvature along Q about that minimum, and its Huang–Rhys factor counts the phonons in its relaxation. A barrier on the curves is the least classical energy at which the two states meet, with the carrier at its band's edge. Tunnelling or a crossing off the line can make a real activation energy far lower, and a repulsive centre's field adds to it. Marcus's is (released − λ)²/4λ, for the mean relaxation energy λ, where the two are within twofold. A capture is inverted if it releases more than the final charge's relaxation energy. Light's energies are vertical ones, between the level and that band's edge. They're given where they lie in the gap and both charges keep the carrier on the defect, and don't show that it glows. A width is at half height, for a Gaussian. It takes one vibration along the line for all those in the cell, and so is narrower than they would give wherever soft and stiff ones both take part. A cross-section is for direct capture by many phonons alone, into one final structure, and is the coefficient over √(3kT/m), with the density-of-states mass. It leaves out capture through excited or hydrogen-like states, other vibrations, Auger capture and light, so a real one can be far larger. The carrier is taken to be in its band, though many oxides trap holes by themselves. A host's atom between the sites, with an empty site beside it, has sometimes just swung aside by about 1 Å, with its bonds whole. A small v is a vacancy.", "notes_with_values_in_HSE06_unless_they_name_another_method": ["Some of these results are doubtful; see the notes after them."], "band_gap_eV": {"HSE06": 3.02, "DD-r²SCAN": 4.08, "HISS": 4.04, "r²SCAN": 1.79}, "level_above_valence_band_eV": {"HSE06": 0.44, "DD-r²SCAN": 1.05, "HISS": 0.93, "r²SCAN": -0.02}, "distance_between_the_minima_u½Å": {"HSE06": 2.77, "DD-r²SCAN": 3.93, "HISS": 4.22, "r²SCAN": 3.88}, "longest_move_of_an_atom_Å": {"HSE06": 0.19, "DD-r²SCAN": 0.3, "HISS": 0.31, "r²SCAN": 0.7}, "part_of_each_relaxation_energy_from_ions_beyond_the_cell_eV": 0.26, "states": [{"charge": 1, "net_spin_μB": 3, "structure_in_HSE06": "One Zn lies 0.64 Å from a 5-fold site of Ga, with 4 O at 1.85 to 2.35 Å. Of the host's other atoms, these have drawn together: O–O from 2.61 to 1.19 Å. Of the host's other atoms, these have drawn apart: Zn–O from 1.98 to 2.76 Å, Zn–O from 1.98 to 2.84 Å, O–Zn from 1.98 to 2.79 Å and O–Zn from 1.98 to 2.80 Å.", "relaxation_is_a_rough_one_from_an_extended_curve_in": "r²SCAN", "relaxation_energy_eV": {"HSE06": 0.59, "DD-r²SCAN": 0.85, "HISS": 1.02, "r²SCAN": 0.35}, "phonon_energy_meV": {"HSE06": 22, "DD-r²SCAN": 21, "HISS": 21, "r²SCAN": 11}, "Huang_Rhys_factor": {"HSE06": 19.0, "DD-r²SCAN": 32.0, "HISS": 40.0, "r²SCAN": 12.0}}, {"charge": 0, "net_spin_μB": 2, "structure_in_HSE06": "One O lies between the sites, with 1 O at 1.19 Å. One Zn lies 0.62 Å from a 5-fold site of Ga, with 4 O at 1.85 to 2.36 Å. A 5-fold site of Ga is empty, 1.40 Å from the O and 3.67 Å from the Zn. A 4-fold site of O is empty, 1.03 Å from the O and 2.46 Å from the Zn. The two empty sites are 2.15 Å apart. Those two atoms are 2.36 Å apart. Of the host's other atoms, these have drawn apart: Zn–O from 1.98 to 2.72 Å and O–Zn from 1.98 to 2.70 Å.", "relaxation_energy_eV": {"HSE06": 0.98, "DD-r²SCAN": 1.38, "HISS": 1.52, "r²SCAN": 0.39}, "phonon_energy_meV": {"HSE06": 29, "DD-r²SCAN": 28, "HISS": 29, "r²SCAN": 14}, "Huang_Rhys_factor": {"HSE06": 29.0, "DD-r²SCAN": 44.0, "HISS": 48.0, "r²SCAN": 13.0}}], "electron_capture": {"reaction": "Zn_Ga–v_Ga(+1) + e⁻ → Zn_Ga–v_Ga(0)", "centre": "attractive", "energy_released_eV": {"HSE06": 2.58, "DD-r²SCAN": 3.04, "HISS": 3.11, "r²SCAN": 1.81}, "barrier_rests_on_an_extended_curve_in": "HSE06, DD-r²SCAN and HISS", "Marcus's_barrier_eV": {"HSE06": 1.02, "DD-r²SCAN": 0.83, "HISS": 0.67, "r²SCAN": 1.4}, "emitted_light_eV": {"HSE06": 1.6, "DD-r²SCAN": 1.66, "HISS": 1.59, "r²SCAN": 1.42}, "its_width_at_0_K_eV": {"HSE06": 0.48, "DD-r²SCAN": 0.5, "HISS": 0.51, "r²SCAN": 0.32}, "absorbed_light_that_frees_the_carrier_eV": {"DD-r²SCAN": 3.88}, "doubts_on_the_cross_section": "With the coupling at Zn_Ga–v_Ga(0) instead, HSE06 gives 6.5e-21 cm², though that coupling may be another orbital's. An attractive centre often captures much faster through its hydrogen-like states.", "direct_multiphonon_cross_section_at_300_K_cm²": {"HSE06": 5.4e-22, "DD-r²SCAN": 2.8e-22}, "its_range_among_the_hybrids_in_decades": 0.3, "in_HSE06": {"coupling_eV_per_u½Å": 0.0057, "coupling_taken_at": "Zn_Ga–v_Ga(+1)", "Sommerfeld_factor_at_300_K": 6.9, "coefficient_at_300_K_cm³_per_s": 1.3e-14, "cross_section_cm²": {"150 K": 1.2e-23, "450 K": 9.2e-21}, "its_activation_energy_near_300_K_eV": 0.18}}, "hole_capture": {"reaction": "Zn_Ga–v_Ga(0) + h⁺ → Zn_Ga–v_Ga(+1)", "centre": "neutral", "energy_released_eV": {"HSE06": 0.44, "DD-r²SCAN": 1.05, "HISS": 0.93, "r²SCAN": -0.02}, "barrier_rests_on_an_extended_curve_in": "HSE06, DD-r²SCAN, HISS and r²SCAN", "barrier_on_the_curves_eV": {"HSE06": 0.02, "DD-r²SCAN": 0.0, "HISS": 0.01}, "Marcus's_barrier_eV": {"HSE06": 0.04, "DD-r²SCAN": 0.0, "HISS": 0.02, "r²SCAN": 0.1}, "emitted_light_eV": {"DD-r²SCAN": 0.2}, "absorbed_light_that_frees_the_carrier_eV": {"HSE06": 1.42, "DD-r²SCAN": 2.42, "HISS": 2.46, "r²SCAN": 0.37}, "direct_multiphonon_cross_section_at_300_K_cm²": {"HSE06": 3.7e-15, "DD-r²SCAN": 1.4e-14}, "its_range_among_the_hybrids_in_decades": 0.6, "in_HSE06": {"coupling_eV_per_u½Å": 0.015, "coupling_taken_at": "Zn_Ga–v_Ga(+1)", "Sommerfeld_factor_at_300_K": 1.0, "coefficient_at_300_K_cm³_per_s": 3e-08, "cross_section_cm²": {"150 K": 5.2e-15, "450 K": 3e-15}, "its_activation_energy_near_300_K_eV": -0.01}}, "agreement_between_methods": {"the_level_lies": {"in the gap's lower half": "HSE06, DD-r²SCAN and HISS", "outside the gap": "r²SCAN"}, "the_lower_barrier_on_the_curves_is": {"the hole's": "HSE06, DD-r²SCAN, HISS and r²SCAN"}, "the_electron's_capture_is": {"inverted": "HSE06, DD-r²SCAN, HISS and r²SCAN"}, "the_hole's_capture_is": {"not inverted": "HSE06, HISS and r²SCAN", "inverted": "DD-r²SCAN"}, "range_of_λ_among_the_hybrids_as_percent_of_its_mean": 46}, "atoms_in_HSE06": {"orbital_that_takes_the_carrier": "By Löwdin's projections at x = 0.5 and one k-point, which can make like atoms differ, it has 47% on O8 (mostly p), 17% on O6 (mostly p), 6% on Zn2 (mostly d) and 5% on O10 (mostly p), and 5% on the half of the atoms that is furthest from the defect.", "bonds_and_near_distances_that_change_most_Å_from_+1_to_0": ["O6–O8 2.47 → 2.67", "Zn2–O8 2.120 → 1.965", "Ga2–O6 2.296 → 2.408", "O8–Zn4 2.024 → 1.915", "O5–O8 2.79 → 2.89", "Ga1–O6 1.896 → 1.824", "O8–Ga2 1.886 → 1.815", "O6–Zn3 2.014 → 1.946"], "columns": "atom | place at x = 0, in Å from the defect's middle | move to x = 1, in Å | moments at x = 0 and 1, in μB | Bader charges likewise", "nearest_atoms": ["Zn1 | 0.00 0.00 0.00 | 0.02 0.00 -0.01 | 0.02 0.02 | 1.30 1.30", "O1 | 0.45 0.25 1.78 | 0.00 0.00 0.00 | 0.00 0.00 | -1.31 -1.32", "O2 | -1.21 1.26 -0.76 | 0.01 0.00 0.01 | 0.01 0.01 | -1.30 -1.31", "O3 | 0.49 -1.68 -0.77 | 0.00 -0.02 0.02 | 0.01 0.01 | -1.30 -1.31", "O4 | 1.66 0.95 -1.36 | -0.06 -0.01 -0.14 | 0.86 0.89 | -0.12 -0.09", "O5 | 1.28 0.75 -2.47 | -0.11 -0.08 -0.10 | 0.97 0.93 | 0.02 -0.02", "Ga1 | 2.10 -2.62 -0.33 | 0.01 -0.03 0.02 | 0.01 0.00 | 1.99 1.99", "Zn2 | 4.07 0.13 -0.22 | -0.03 -0.02 -0.11 | 0.05 0.01 | 1.36 1.33", "O6 | 3.75 -1.71 -0.57 | -0.01 -0.11 0.16 | 0.17 0.00 | -1.24 -1.35", "O7 | 0.30 4.15 -0.43 | 0.00 0.00 0.00 | 0.00 0.00 | -1.34 -1.35", "O8 | 3.96 0.01 -2.33 | 0.02 0.05 0.04 | 0.64 0.02 | -0.90 -1.29", "O9 | 2.06 3.42 -2.30 | 0.00 0.01 0.01 | 0.02 0.02 | -1.29 -1.29", "Ga2 | 3.81 -1.79 -2.87 | 0.01 0.12 0.05 | 0.01 0.00 | 1.99 1.98", "O10 | 2.15 1.21 -4.87 | -0.02 0.01 -0.02 | 0.06 0.04 | -1.25 -1.25", "Zn3 | 5.49 -2.65 -0.24 | -0.01 -0.01 0.00 | 0.01 0.00 | 1.36 1.36", "Zn4 | 5.46 1.26 -2.85 | -0.08 -0.03 -0.01 | 0.02 0.00 | 1.37 1.35"]}, "curves_in_HSE06": {"columns": "x | Q in u½Å | the cell's energy in eV above its own minimum, of Zn_Ga–v_Ga(+1) | of Zn_Ga–v_Ga(0). Brackets mark a point that the curve leaves out, as one charge's electrons are changing their state there or before it, and a dash one that wasn't obtained.", "points": ["-2.22 | -6.16 | 2.599 | –", "-1.65 | -4.57 | 1.406 | –", "-1.10 | -3.05 | 0.611 | (2.752)", "-0.56 | -1.56 | 0.156 | 1.680", "0.00 | 0.00 | 0.000 | 0.723", "0.25 | 0.69 | 0.028 | 0.413", "0.50 | 1.39 | 0.106 | 0.186", "0.75 | 2.08 | 0.222 | 0.047", "1.00 | 2.77 | (0.333) | 0.000", "1.43 | 3.97 | (0.544) | 0.146", "1.87 | 5.19 | – | 0.610", "2.31 | 6.40 | – | 1.411", "2.75 | 7.64 | – | 2.615"]}, "host_crystal": {"primitive_cell_Å": ["6.6346 0.0248 0.0275", "-1.6479 2.8543 0.0000", "1.6985 0.9806 8.6074"], "supercell_matrix": [[-2, -3, 1], [0, 3, -1], [-1, -3, -1]], "nearest_image_Å": 13.2, "means_over_directions_in_r²SCAN": {"optical_permittivity": 4.05, "static_permittivity": 11.9, "mean_longitudinal_optical_phonon_meV": 70}, "masses_of_one_band_and_valley_in_HSE06": {"electron": {"density_of_states": 0.25, "harmonic_mean": 0.25}, "hole": {"density_of_states": 2.1, "harmonic_mean": 1.7}}}, "notes_on_the_results": {"notes_with_values_in_HSE06_unless_they_name_another_method": ["This Zn_Ga–v_Ga(+1) lies 0.14 eV above the lowest that was found at that charge, and so is metastable. The level between the two charges' lowest states is at 0.58 eV from the valence band's edge.", "The search for starts, in HSE06 or r²SCAN, met a state well under its own lowest Zn_Ga–v_Ga(+1), at this charge or another, in which the host had rearranged further or another defect had formed. That state wasn't taken as a start.", "In HSE06, DD-r²SCAN and HISS the carrier changes its orbital on the defect between the minima. The curves keep to one orbital, so barriers beyond that change are less sure.", "In HISS and r²SCAN an atom ended over 0.25 Å from its start, so the values are for another structure than HSE06's.", "In r²SCAN the level lies outside the gap, so one of the two charges would give up its carrier to a band.", "In r²SCAN an atom moves by over 0.6 Å, so one straight vibration describes the change only roughly."]}, "run_times": ["HSE06 relaxation and search for lower electronic states in our DFT code, 3 runs (167 atoms): 27 to 43 s each on one H100.", "HSE06 in our DFT code: both charges' relaxations, the points of both curves, and the searches for lower electronic states (167 atoms): 269 s on one H100.", "HSE06 relaxation of the perfect supercell, and band edges in the primitive cell, in our DFT code (168 atoms): 20 s on one H200.", "HSE06 electron–phonon couplings with the band edges in our DFT code (167 atoms): 199 s on one H100.", "DD-r²SCAN in our DFT code: both charges' relaxations, the points of both curves, and the searches for lower electronic states (167 atoms): 383 s on one H100.", "DD-r²SCAN relaxation of the perfect supercell, and band edges in the primitive cell, in our DFT code (168 atoms): 27 s on one H200.", "HISS in our DFT code: both charges' relaxations, the points of both curves, and the searches for lower electronic states (167 atoms): 415 s on one H100.", "HISS relaxation of the perfect supercell, and band edges in the primitive cell, in our DFT code (168 atoms): 41 s on one H200.", "r²SCAN in our DFT code: both charges' relaxations, the points of both curves, and the searches for lower electronic states (167 atoms): 1,490 s on 32 vCPUs (Intel Xeon 6975P-C).", "r²SCAN relaxation of the perfect supercell, and band edges in the primitive cell, in our DFT code (168 atoms): 18 s on 32 vCPUs (AMD EPYC)."]}